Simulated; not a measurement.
{"formula": "CrN", "space_group": "Fm-3m", "property": "the optical frequencies, with the atoms that move in each", "method": {"name": "lattice dynamics at Γ, starting from the crystal as relaxed in B3LYP", "program": "our DFT code", "run_in": "B3LYP", "as_run": ["Our DFT code calculated the vibrations at Γ by perturbation theory in B3LYP, for the relaxed crystal, in its magnetic order and averaged over that order's domains. The force constants come from a coarser k-mesh than usual, on which soft polar vibrations come out too soft."], "in_general": "The harmonic frequencies at the zone centre of the primitive cell are calculated in the ground state's own method and magnetic order, for a metal or an insulator. They leave out the longitudinal shift, anharmonicity and the rest of the zone, so they can't show that a crystal is stable. Against 15 or more crystals' measurements, r²SCAN's and HSE06's highest frequency was typically 2 or 3% off, more if soft. Our DFT code gives the force constants, or VASP the forces on displaced atoms, from which our own scripts take them. The scripts impose the crystal's symmetry and the acoustic sum rule, and find the modes."}, "notes": ["Our DFT code calculated the vibrations at Γ by perturbation theory in B3LYP, for the relaxed crystal, in its magnetic order and averaged over that order's domains. The force constants come from a coarser k-mesh than usual, on which soft polar vibrations come out too soft."], "structure": {"cell": {"a": 4.183}, "sites": [["Cr", "4a", 0, 0, 0], ["N", "4b", 0.5, 0.5, 0.5]], "relaxed_in": "B3LYP", "starting_structure": "a measured one from the Crystallography Open Database"}, "values": {"lowest_optical_vibration_at_Γ_in_cm⁻¹": 365, "highest_vibration_at_Γ_without_the_longitudinal_shift_in_cm⁻¹": 365}, "notes_on_the_results": {"notes": ["Optical vibrations at Γ in cm⁻¹: 365 (×3). Its kinetic energy is 79% N and 21% Cr. In a polar crystal these are the transverse frequencies.", "Each element's frequency in cm⁻¹, if one of its atoms moved in every primitive cell, all in step, with the other atoms held, as a root mean square over sites and directions: Cr 168 and N 324. That leaves out the forces between an atom and its own copies, the nearest 3.0 Å away, so an atom that moved alone could be far faster. The root mean square of all the frequencies at Γ, with the three acoustic ones as zero, is 258 cm⁻¹."]}, "run_times": {"this_calculation": ["Our DFT code, B3LYP DFPT Γ-point phonons with their ground state (8 atoms, 64 k-points, spin-polarised): 5.0 min on 16 vCPUs (Intel Xeon)."]}}